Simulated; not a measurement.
{"formula": "Ni8B2As", "space_group": "C2/m", "property": "optical response and colour of a metal", "method": {"name": "r²SCAN", "program": "dft", "known_error": "In our tests on 21 metals, its reflectance near 633 nm missed the measured one by 4 percentage points in the median, but by 19 to 28 in copper, TiN and AuAl₂, and in an earlier test by 38 in VN."}, "notes": ["The spectrum is that of independent particles, without local fields or spin–orbit coupling. The free electrons' damping isn't calculated, but taken as 0.1 eV. The transitions between bands are smeared by 0.1 eV, and their lifetimes, which would smooth peaks and dips, are left out.", "A reflectance is a flat surface's at normal incidence, and the colour is that of its mirror reflection in daylight. They and ε are means over polarisations. The film is free-standing and has that mean ε, and the sunlight is AM1.5G. The sphere is far smaller than the wavelength, and a value for a range is a mean over photon energy.", "The lowest plasmon is taken as the first energy at which ε₁ rises through zero with an ε₂ under 2, or under 5 if that zero is sharp. The strongest peak of energy loss can lie far higher. Over 8 eV ε₁ often grazes zero, so the plasmon can be many eV wide, and another zero could have counted. Its energy hasn't been tested against measurement."], "values": {"unscreened_plasma_energy_of_free_electrons_eV": 3.71, "least_unscreened_plasma_energy_over_polarisations_eV": 2.91, "polarisation_of_plasmon_and_onset": "in the direction in which the crystal conducts best", "lowest_plasmon_eV": 18.64, "interband_onset_eV": null, "reflectance_percent": {"450 nm": 53, "550 nm": 58, "633 nm": 61, "650 nm": 62}, "permittivity_at_633_nm": {"ε1": -6.8, "ε2": 21}, "interband_ε2": {"0.5 eV": 91, "0.75 eV": 52, "1 eV": 42, "1.25 eV": 36, "1.5 eV": 29, "2 eV": 20, "3 eV": 12, "5 eV": 7.6}, "plasmonic_quality_−ε1/ε2_at_633_nm": 0.32, "colour_CIELAB": {"L*": 81, "a*": 1, "b*": 5, "C*": 5}, "sunlight_absorbed_by_an_opaque_piece_percent": 37, "daylight_through_a_10_nm_film_percent": 24, "width_of_hyperbolic_range_eV": 0.0, "absorption_of_a_small_sphere_in_water_um2_per_um3": {"400 to 700 nm": 17, "700 to 1350 nm": 4.4}, "mean_interband_ε2_from_800_to_2500_nm": 45}, "structure": {"cell": {"a": 12.976, "b": 3.386, "c": 5.302, "beta": 109.43}, "sites": [["Ni", "4i", 0.0967, 0, 0.4783], ["Ni", "4i", 0.1793, 0, 0.9603], ["Ni", "4i", 0.2954, 0, 0.6767], ["Ni", "4i", 0.4594, 0, 0.2492], ["B", "4i", 0.3101, 0, 0.3052], ["As", "2a", 0, 0, 0]], "relaxed_in": "r²SCAN", "starting_structure": "a calculated one from the Alexandria database"}, "ground_state": {"method": "r²SCAN", "program": "dft", "energy_above_hull_meV_per_atom": 73, "magnetic_order": "none"}, "notes_on_the_results": {"notes": ["The free electrons' plasma energy is 3.71 eV (4.4 at 6° from c, 3.6 along b and 2.9 nearly perpendicular to the bc plane). The plasmon is given for light polarised in the direction in which the crystal conducts best. That polarisation's ε₁ first rises through zero at 4.65 eV, but with an ε₂ of 6.9 that is too damped to count as a plasmon. The lowest zero that is sharp, or has little loss, is the plasmon at 18.64 eV.", "For light polarised in the direction in which the crystal conducts best, the ε₂ of the transitions between bands is already over 1 at 0.3 eV, the lowest energy that is looked at, so no onset is given. A clear window, in which it stays under 1 just above the plasmon, is looked for only where the plasmon lies under 5 eV.", "At 633 nm, depending on the polarisation, the reflectance runs from 59 to 66%, a contrast of 7 points.", "The absorption of a small sphere of it in water has no strong, clear peak between 0.5 and 5 eV, but rises to 57 μm² per μm³ by 5 eV. The sphere's plasmon needs ε₁ near −3.5 and a small ε₂.", "From 4.78 eV to 5.56 eV, ε₁ is negative for one polarisation and positive for another, and that is the widest of several such stretches. But to count as hyperbolic it has to be larger in size than ε₂ in both, and no such range is 0.05 eV wide. Within that stretch it comes nearest at 5.25 eV, where ε is −0.43 + 7.9i at 34° from c and 0.43 + 8.0i along b."]}, "run_times": {"this_property": ["r²SCAN single point with independent-particle optics (11 atoms, 600 k-points, 163 bands, k·p interpolation between the k-points): 1.7 min on 16 vCPUs (Intel Xeon)."]}}